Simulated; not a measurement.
{"formula": "Ca2Au7Ga", "space_group": "P-4m2", "property": "electric field gradients and quadrupole couplings", "method": {"name": "r²SCAN", "program": "dft", "known_error": "These runs use's own PAW data, which differ from the ground state's."}, "notes": ["The gradients are for atoms at rest. Vzz is the tensor's principal value of largest size. A coupling is the size of eQVzz/h, for the isotope's tabulated quadrupole moment Q (Stone, IAEA, INDC(NDS)-0833, 2021). A site's number counts its element's sites in the structure's order.", "Spin–orbit coupling is left out, which can move the gradients at and beside Au. In our tests it moved some heavy elements' by next to nothing, and Bi's in Bi₂Se₃ by over half."], "caution": "Some of these results are doubtful; see the notes after them.", "values": {"sites": {"Ca": {"Vzz_1e21_V_per_m2": 2.71, "asymmetry": 0.2, "isotope": "43Ca", "quadrupole_coupling_size_MHz": 2.67, "highest_NQR_line_MHz": 0.57}, "Au1": {"Vzz_1e21_V_per_m2": 13.6, "asymmetry": 0.0, "Vzz_axis": "along c", "isotope": "197Au", "quadrupole_coupling_size_MHz": 179, "highest_NQR_line_MHz": 89.7}, "Au2": {"Vzz_1e21_V_per_m2": 13.8, "asymmetry": 0.0, "Vzz_axis": "along c", "isotope": "197Au", "quadrupole_coupling_size_MHz": 182, "highest_NQR_line_MHz": 91.2}, "Au3": {"Vzz_1e21_V_per_m2": -6.37, "asymmetry": 0.0, "Vzz_axis": "along c", "isotope": "197Au", "quadrupole_coupling_size_MHz": 84.2, "highest_NQR_line_MHz": 42.1}, "Au4": {"Vzz_1e21_V_per_m2": -29.0, "asymmetry": 0.23, "Vzz_axis": "along c (towards a neighbouring Au)", "isotope": "197Au", "quadrupole_coupling_size_MHz": 384, "highest_NQR_line_MHz": 194}, "Au5": {"Vzz_1e21_V_per_m2": -32.5, "asymmetry": 0.03, "Vzz_axis": "along c (towards a neighbouring Au)", "isotope": "197Au", "quadrupole_coupling_size_MHz": 430, "highest_NQR_line_MHz": 215}, "Ga": {"Vzz_1e21_V_per_m2": -1.62, "asymmetry": 0.0, "isotope": "69Ga", "quadrupole_coupling_size_MHz": 6.71, "highest_NQR_line_MHz": 3.35}}}, "structure": {"cell": {"a": 3.972, "c": 13.284}, "sites": [["Ca", "2g", 0, 0.5, 0.2485], ["Au", "1a", 0, 0, 0], ["Au", "1b", 0.5, 0.5, 0], ["Au", "1c", 0.5, 0.5, 0.5], ["Au", "2g", 0, 0.5, 0.6457], ["Au", "2g", 0, 0.5, 0.8478], ["Ga", "1d", 0, 0, 0.5]], "relaxed_in": "r²SCAN", "starting_structure": "a calculated one from the Alexandria database"}, "ground_state": {"method": "r²SCAN", "program": "dft", "energy_above_hull_meV_per_atom": 75, "magnetic_order": "none"}, "notes_on_the_results": {"notes": ["At Au3, a coarser mesh of k-points changes the gradient by 7%.", "By Löwdin's projections in the DFT code, Au2's d orbitals hold 9.75 electrons, and dxy + dx²−y² − (dxz + dyz)/2 − dz² is −0.02, with z along the axis of Vzz; Au4's d orbitals hold 9.69 electrons, and dxy + dx²−y² − (dxz + dyz)/2 − dz² is +0.04, with z along the axis of Vzz; Au5's d orbitals hold 9.73 electrons, and dxy + dx²−y² − (dxz + dyz)/2 − dz² is +0.04, with z along the axis of Vzz. These counts move charge from anions to cations, so they compare only between sites with like neighbours, and to about 0.03 electron. A positive imbalance makes Vzz more positive, but uneven p orbitals, which aren't counted, often outweigh it.", "The gradient at Au1, Au2, Au3, Au4 and Au5 is less sure than the known error says. Those of linear gold(I) were 11 to 38% too small, and those of square-planar gold(III) up to 1.9 mm/s off, most of all where the measured one is near zero.", "At Ca and Ga, a coarser mesh of k-points may change the gradient by up to a quarter, or by 0.04 × 10²¹ V/m² where it is small."]}, "run_times": {"this_property": ["r²SCAN single point with electric field gradients (10 atoms, 1,936 k-points): 1.9 min on 4 vCPUs (Intel Xeon).", "r²SCAN single point with electric field gradients on a coarser k-mesh as a check (10 atoms, 864 k-points): 4.0 min on 4 vCPUs (Intel Xeon).", "r²SCAN single point (10 atoms, 486 k-points): 69 s on 4 vCPUs (Intel Xeon).", "Together these used 28 vCPU-minutes."]}}